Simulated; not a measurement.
{"formula": "CsTiON", "space_group": "Pca2_1", "property": "orbital make-up of the electronic states", "method": {"name": "r²SCAN, with Löwdin's projections of the states", "program": "our DFT code", "known_error": "In our tests on 61 crystals, our DFT code and VASP agreed within 0.05 eV on a centre and 1 point on a share nine times in ten, but another choice of orbitals often changes a share by 10 to 60% of itself, and typically moves a centre by 0.1 eV, or by 0.3 for an early metal's d and 0.7 for a metal's p."}, "notes": ["Our DFT code projects the states on free atoms' orbitals, made orthogonal by Löwdin's method, and our own script averages over energy, so counts and shares are approximate.", "A shell's centre is the mean energy of the middle 80% of its filled states, over all its element's atoms, and its marks are the means around their 10% and 90% points. Its count includes its share of the bonds, so a formally empty shell has one too.", "What a shell has below the lowest energy that is counted, as in the 2s bands of N, O and F, is left out, so its count can be short.", "Energies are from the valence-band top, and states are counted down to −12 eV, or −17 for Cs 5p. A shell may have gaps between its marks, so its centre is a mean and needn't be a level. Weight in a distant band can pull a mark far out, and the centre too.", "The shares of the highest filled and the lowest empty state are means over any states that are degenerate with them. Those within 0.3 eV can differ, since a flatter band nearby can outweigh that state.", "The rest of the states lies in shells that aren't named, such as most elements' outer s, or in no orbital, as between the atoms. Most metals' empty p shells aren't projected on, so their neighbours' counts and shares take in part of that weight.", "The empty d shell of Cs isn't projected on, so the other atoms' shares take in part of that weight.", "These states are calculated without spin–orbit coupling, which would split Cs 5p.", "The remaining notes are on the crystal's structure and ground state.", "The gap in r²SCAN is typically 20 to 30% too narrow, by our tests."], "structure": {"cell": {"a": 6.145, "b": 8.834, "c": 5.65}, "sites": [["Cs", "4a", 0.0449, 0.1504, 0], ["Ti", "4a", 0.0959, 0.5788, 0.0151], ["O", "4a", 0.0562, 0.776, 0.9996], ["N", "4a", 0.1387, 0.5251, 0.3478]], "relaxed_in": "r²SCAN", "starting_structure": "a calculated one from the Open Quantum Materials Database"}, "values": {"filled_shells": {"Cs 5p": {"electrons_per_atom": 5.9, "centre_eV": -7.74, "lower_mark_eV": -8.4, "upper_mark_eV": -7.0}, "Ti 3d": {"electrons_per_atom": 2.2, "centre_eV": -2.2, "lower_mark_eV": -2.9, "upper_mark_eV": -1.2}, "O 2p": {"electrons_per_atom": 5.0, "centre_eV": -1.86, "lower_mark_eV": -2.5, "upper_mark_eV": -0.8}, "N 2p": {"electrons_per_atom": 4.2, "centre_eV": -1.78, "lower_mark_eV": -2.9, "upper_mark_eV": -0.3}}, "shares_within_0.3_eV_of_the_valence_band_top_percent": {"N 2p": 60, "O 2p": 30, "Ti 3d": 6, "the rest": 3}, "shares_within_0.3_eV_of_the_conduction_band_bottom_percent": {"Ti 3d": 85, "N 2p": 7, "O 2p": 4, "the rest": 4}, "shares_of_the_highest_filled_state_percent": {"N 2p": 57, "O 2p": 36, "Ti 3d": 5, "the rest": 2}, "shares_of_the_lowest_empty_state_percent": {"Ti 3d": 87, "N 2p": 5, "O 2p": 5, "the rest": 3}}, "ground_state": {"method": "r²SCAN", "program": "our DFT code", "energy_above_hull_meV_per_atom": 11, "magnetic_order": "none"}, "notes_on_the_results": {"notes": ["The highest energy at which Cs 5p holds most of the states is −7.04 eV, and the next band begins 4.05 eV above that."]}, "run_times": {"this_property": ["Our DFT code, r²SCAN single point with density of states (16 atoms, 60 k-points, 630-point k-mesh for the density of states): 56 s on 16 vCPUs (Intel Xeon)."]}}